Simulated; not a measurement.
{"material": "amorphous LuYO₃ on 4H-SiC", "family": "amorphous insulators on GaN and silicon carbide", "design": {"channel": "4H-SiC", "host": "Y", "guest": "Lu", "share": 0.5, "nitrogen": 0}, "what": "one periodic stack of amorphous LuYO₃ and 4H-SiC(0001), with two interfaces", "formula": "Lu18Y18C120H24O66Si120", "method": "Quenched from the melt with the learned potential PET-MAD, and partly relaxed in r²SCAN with the channel's inner planes held. The barriers use this stack's line-up, HSE06 edges for the channel, and dielectric-dependent PBE0 edges for the vibrating glass. The channel is two mirrored halves, whose backs are capped with hydrogen and face each other across a gap.", "check_against_measurements": {"summary": "Barriers for holes were compared with 18 photoemission values from three groups, mostly of simple oxides on GaN. A change of insulator within one group's values was 0.63 eV off, against 1.03 eV for predicting no change, but among the metal oxides alone it was hardly better than predicting no change. Barriers for electrons failed the same check (1.6 eV off, no better than no change), and oxynitrides, the interface's own dipole and the other properties are unchecked.", "properties": {"barrier for holes": {"bar": "missed, with an error in a change of 0.63 eV, where 0.5 was allowed and predicting no change gives 1.03", "least_change_taken_as_resolved": "0.65 eV"}}, "failed": {"barrier for electrons": "an error in a change of 1.63 eV, against a bar of 0.50 and 1.60 for predicting no change"}}, "known_limit": "Against 12 measured cases on GaN and SiC, ten of this method's conduction edges were within about 0.8 eV, as often high as low. MgO's was about 3 eV too low, and that of an oxide of Al and Ti 1.5 eV too high. So a change in the barrier for electrons between insulators was no better than predicting none.", "caveats": ["By our own rule, a cell is partly crystallised if its cations' strongest Bragg peak is over half a perfect crystal's. Glassy ones have 0.15 to 0.4 of it, and some lie between.", "The hybrid's gaps of these glasses can miss those of real films by about 2 eV either way. Silica's is 9.9 eV against a measured 8.9 (Afanas'ev and Stesmans, 2000), and MgO's barriers on GaN are 2.3 eV for holes and 0.1 for electrons, against a measured 1.2 and 2.8 (Supardan and colleagues, 2019)."], "quench_ps": 13.8, "partly_crystallised": false, "strongest_bragg_peak_of_the_cations": 0.459, "barriers_ev": {"electrons": -0.045, "holes": 2.57}, "r2scan_gap_at_one_k_point_ev": 2.47, "largest_force_left_ev_angstrom": 0.089, "structure_from_learned_potential": {"lattice_angstrom": [[9.228, 5.328, 0.0], [-9.228, 5.328, 0.0], [0.0, 0.0, 44.835]], "sites_fractional": [["Si", 0.0013, 0.5065, 0.6111], ["Si", 0.1691, 0.8381, 0.6108], ["Si", 0.998, 0.0018, 0.6136], ["Si", 0.168, 0.3398, 0.6115], ["Si", 0.3331, 0.6715, 0.6118], ["Si", 0.3333, 0.1678, 0.6129], ["Si", 0.4973, 0.5015, 0.6111], ["Si", 0.6643, 0.8349, 0.61], ["Si", 0.5006, 0.0021, 0.6105], ["Si", 0.6624, 0.3353, 0.611], ["Si", 0.8344, 0.6683, 0.6112], ["Si", 0.836, 0.1721, 0.6101], ["C", 0.1671, 0.6706, 0.5969], ["C", 0.3348, 0.0041, 0.5971], ["C", 0.166, 0.1687, 0.5989], ["C", 0.3332, 0.504, 0.5971], ["C", 0.4992, 0.8356, 0.5965], ["C", 0.4967, 0.3344, 0.5973], ["C", 0.6665, 0.6677, 0.5975], ["C", 0.8335, 0.0027, 0.5974], ["C", 0.6676, 0.1702, 0.5972], ["C", 0.8317, 0.5009, 0.5972], ["C", 0.0001, 0.8369, 0.5979], ["C", 0.0016, 0.3386, 0.5971], ["Si", 0.1668, 0.6673, 0.5551], ["Si", 0.3335, 0.0009, 0.5551], ["Si", 0.1666, 0.1668, 0.556], ["Si", 0.3332, 0.5006, 0.5552], ["Si", 0.4995, 0.8335, 0.5548], ["Si", 0.4989, 0.3332, 0.5552], ["Si", 0.6666, 0.6666, 0.5551], ["Si", 0.8337, 0.0005, 0.5552], ["Si", 0.6668, 0.1673, 0.555], ["Si", 0.833, 0.5001, 0.5551], ["Si", 1.0, 0.8343, 0.5555], ["Si", 0.0005, 0.3344, 0.555], ["C", 0.1667, 0.5, 0.5411], ["C", 0.3333, 0.8333, 0.5411], ["C", 0.1667, 1.0, 0.5411], ["C", 0.3333, 0.3333, 0.5411], ["C", 0.5, 0.6667, 0.5411], ["C", 0.5, 0.1667, 0.5411], ["C", 0.6667, 0.5, 0.5411], ["C", 0.8333, 0.8333, 0.5411], ["C", 0.6667, 1.0, 0.5411], ["C", 0.8333, 0.3333, 0.5411], ["C", 0.0, 0.6667, 0.5411], ["C", 0.0, 0.1667, 0.5411], ["Si", 0.1667, 0.5, 0.4989], ["Si", 0.3333, 0.8333, 0.4989], ["Si", 0.1667, 1.0, 0.4989], ["Si", 0.3333, 0.3333, 0.4989], ["Si", 0.5, 0.6667, 0.4989], ["Si", 0.5, 0.1667, 0.4989], ["Si", 0.6667, 0.5, 0.4989], ["Si", 0.8333, 0.8333, 0.4989], ["Si", 0.6667, 1.0, 0.4989], ["Si", 0.8333, 0.3333, 0.4989], ["Si", 0.0, 0.6667, 0.4989], ["Si", 0.0, 0.1667, 0.4989], ["C", 0.1667, 0.6667, 0.4848], ["C", 0.3333, 0.0, 0.4848], ["C", 0.1667, 0.1667, 0.4848], ["C", 0.3333, 0.5, 0.4848], ["C", 0.5, 0.8333, 0.4848], ["C", 0.5, 0.3333, 0.4848], ["C", 0.6667, 0.6667, 0.4848], ["C", 0.8333, 0.0, 0.4848], ["C", 0.6667, 0.1667, 0.4848], ["C", 0.8333, 0.5, 0.4848], ["C", 0.0, 0.8333, 0.4848], ["C", 0.0, 0.3333, 0.4848], ["Si", 0.1667, 0.6667, 0.4427], ["Si", 0.3333, 0.0, 0.4427], ["Si", 0.1667, 0.1667, 0.4427], ["Si", 0.3333, 0.5, 0.4427], ["Si", 0.5, 0.8333, 0.4427], ["Si", 0.5, 0.3333, 0.4427], ["Si", 0.6667, 0.6667, 0.4427], ["Si", 0.8333, 0.0, 0.4427], ["Si", 0.6667, 0.1667, 0.4427], ["Si", 0.8333, 0.5, 0.4427], ["Si", 0.0, 0.8333, 0.4427], ["Si", 0.0, 0.3333, 0.4427], ["C", 1.0, 0.5, 0.4288], ["C", 0.1667, 0.8333, 0.4288], ["C", 0.0, 0.0, 0.4288], ["C", 0.1667, 0.3333, 0.4288], ["C", 0.3333, 0.6667, 0.4288], ["C", 0.3333, 0.1667, 0.4288], ["C", 0.5, 0.5, 0.4288], ["C", 0.6667, 0.8333, 0.4288], ["C", 0.5, 1.0, 0.4288], ["C", 0.6667, 0.3333, 0.4288], ["C", 0.8333, 0.6667, 0.4288], ["C", 0.8333, 0.1667, 0.4288], ["Si", 1.0, 0.5, 0.3866], ["Si", 0.1667, 0.8333, 0.3866], ["Si", 0.0, 0.0, 0.3866], ["Si", 0.1667, 0.3333, 0.3866], ["Si", 0.3333, 0.6667, 0.3866], ["Si", 0.3333, 0.1667, 0.3866], ["Si", 0.5, 0.5, 0.3866], ["Si", 0.6667, 0.8333, 0.3866], ["Si", 0.5, 1.0, 0.3866], ["Si", 0.6667, 0.3333, 0.3866], ["Si", 0.8333, 0.6667, 0.3866], ["Si", 0.8333, 0.1667, 0.3866], ["C", 0.1667, 0.6667, 0.3725], ["C", 0.3333, 0.0, 0.3725], ["C", 0.1667, 0.1667, 0.3725], ["C", 0.3333, 0.5, 0.3725], ["C", 0.5, 0.8333, 0.3725], ["C", 0.5, 0.3333, 0.3725], ["C", 0.6667, 0.6667, 0.3725], ["C", 0.8333, 0.0, 0.3725], ["C", 0.6667, 0.1667, 0.3725], ["C", 0.8333, 0.5, 0.3725], ["C", 0.0, 0.8333, 0.3725], ["C", 0.0, 0.3333, 0.3725], ["H", 0.1667, 0.6667, 0.3487], ["H", 0.3333, 0.0, 0.3487], ["H", 0.1667, 0.1667, 0.3487], ["H", 0.3333, 0.5, 0.3487], ["H", 0.5, 0.8333, 0.3487], ["H", 0.5, 0.3333, 0.3487], ["H", 0.6667, 0.6667, 0.3487], ["H", 0.8333, 0.0, 0.3487], ["H", 0.6667, 0.1667, 0.3487], ["H", 0.8333, 0.5, 0.3487], ["H", 0.0, 0.8333, 0.3487], ["H", 0.0, 0.3333, 0.3487], ["Si", 0.9971, 0.4902, 0.0007], ["Si", 0.1693, 0.8325, 0.9992], ["Si", 0.0034, 0.0002, 0.9988], ["Si", 0.1746, 0.3339, 0.001], ["Si", 0.3244, 0.6598, 0.001], ["Si", 0.3366, 0.1663, 0.0007], ["Si", 0.5032, 0.5094, 0.001], ["Si", 0.6739, 0.8341, 0.0012], ["Si", 0.5037, 0.9992, 0.9979], ["Si", 0.6654, 0.3356, 0.9998], ["Si", 0.84, 0.6629, 0.0], ["Si", 0.8358, 0.1672, 0.9989], ["C", 0.1616, 0.6637, 0.0143], ["C", 0.3377, 0.9986, 0.0131], ["C", 0.169, 0.164, 0.0141], ["C", 0.3349, 0.5017, 0.0155], ["C", 0.5004, 0.8308, 0.0125], ["C", 0.5001, 0.3369, 0.0139], ["C", 0.6745, 0.6688, 0.0146], ["C", 0.8378, 0.0024, 0.0136], ["C", 0.6674, 0.1666, 0.0127], ["C", 0.8335, 0.4959, 0.0146], ["C", 0.0035, 0.8341, 0.0135], ["C", 0.003, 0.3287, 0.0144], ["Si", 0.1653, 0.6662, 0.0563], ["Si", 0.3343, 0.9996, 0.0558], ["Si", 0.1667, 0.1658, 0.0562], ["Si", 0.3334, 0.5002, 0.0568], ["Si", 0.5, 0.8332, 0.0557], ["Si", 0.4999, 0.3341, 0.0561], ["Si", 0.6683, 0.6671, 0.0564], ["Si", 0.8347, 0.0009, 0.056], ["Si", 0.6666, 0.1665, 0.0555], ["Si", 0.8332, 0.4993, 0.0563], ["Si", 0.0007, 0.8337, 0.0558], ["Si", 0.0003, 0.3323, 0.0562], ["C", 0.1667, 0.5, 0.0701], ["C", 0.3333, 0.8333, 0.0701], ["C", 0.1667, 1.0, 0.0701], ["C", 0.3333, 0.3333, 0.0701], ["C", 0.5, 0.6667, 0.0701], ["C", 0.5, 0.1667, 0.0701], ["C", 0.6667, 0.5, 0.0701], ["C", 0.8333, 0.8333, 0.0701], ["C", 0.6667, 1.0, 0.0701], ["C", 0.8333, 0.3333, 0.0701], ["C", 0.0, 0.6667, 0.0701], ["C", 0.0, 0.1667, 0.0701], ["Si", 0.1667, 0.5, 0.1123], ["Si", 0.3333, 0.8333, 0.1123], ["Si", 0.1667, 1.0, 0.1123], ["Si", 0.3333, 0.3333, 0.1123], ["Si", 0.5, 0.6667, 0.1123], ["Si", 0.5, 0.1667, 0.1123], ["Si", 0.6667, 0.5, 0.1123], ["Si", 0.8333, 0.8333, 0.1123], ["Si", 0.6667, 1.0, 0.1123], ["Si", 0.8333, 0.3333, 0.1123], ["Si", 0.0, 0.6667, 0.1123], ["Si", 0.0, 0.1667, 0.1123], ["C", 0.1667, 0.6667, 0.1264], ["C", 0.3333, 0.0, 0.1264], ["C", 0.1667, 0.1667, 0.1264], ["C", 0.3333, 0.5, 0.1264], ["C", 0.5, 0.8333, 0.1264], ["C", 0.5, 0.3333, 0.1264], ["C", 0.6667, 0.6667, 0.1264], ["C", 0.8333, 0.0, 0.1264], ["C", 0.6667, 0.1667, 0.1264], ["C", 0.8333, 0.5, 0.1264], ["C", 0.0, 0.8333, 0.1264], ["C", 0.0, 0.3333, 0.1264], ["Si", 0.1667, 0.6667, 0.1685], ["Si", 0.3333, 0.0, 0.1685], ["Si", 0.1667, 0.1667, 0.1685], ["Si", 0.3333, 0.5, 0.1685], ["Si", 0.5, 0.8333, 0.1685], ["Si", 0.5, 0.3333, 0.1685], ["Si", 0.6667, 0.6667, 0.1685], ["Si", 0.8333, 0.0, 0.1685], ["Si", 0.6667, 0.1667, 0.1685], ["Si", 0.8333, 0.5, 0.1685], ["Si", 0.0, 0.8333, 0.1685], ["Si", 0.0, 0.3333, 0.1685], ["C", 1.0, 0.5, 0.1824], ["C", 0.1667, 0.8333, 0.1824], ["C", 0.0, 0.0, 0.1824], ["C", 0.1667, 0.3333, 0.1824], ["C", 0.3333, 0.6667, 0.1824], ["C", 0.3333, 0.1667, 0.1824], ["C", 0.5, 0.5, 0.1824], ["C", 0.6667, 0.8333, 0.1824], ["C", 0.5, 1.0, 0.1824], ["C", 0.6667, 0.3333, 0.1824], ["C", 0.8333, 0.6667, 0.1824], ["C", 0.8333, 0.1667, 0.1824], ["Si", 1.0, 0.5, 0.2246], ["Si", 0.1667, 0.8333, 0.2246], ["Si", 0.0, 0.0, 0.2246], ["Si", 0.1667, 0.3333, 0.2246], ["Si", 0.3333, 0.6667, 0.2246], ["Si", 0.3333, 0.1667, 0.2246], ["Si", 0.5, 0.5, 0.2246], ["Si", 0.6667, 0.8333, 0.2246], ["Si", 0.5, 1.0, 0.2246], ["Si", 0.6667, 0.3333, 0.2246], ["Si", 0.8333, 0.6667, 0.2246], ["Si", 0.8333, 0.1667, 0.2246], ["C", 0.1667, 0.6667, 0.2387], ["C", 0.3333, 0.0, 0.2387], ["C", 0.1667, 0.1667, 0.2387], ["C", 0.3333, 0.5, 0.2387], ["C", 0.5, 0.8333, 0.2387], ["C", 0.5, 0.3333, 0.2387], ["C", 0.6667, 0.6667, 0.2387], ["C", 0.8333, 0.0, 0.2387], ["C", 0.6667, 0.1667, 0.2387], ["C", 0.8333, 0.5, 0.2387], ["C", 0.0, 0.8333, 0.2387], ["C", 0.0, 0.3333, 0.2387], ["H", 0.1667, 0.6667, 0.2626], ["H", 0.3333, 0.0, 0.2626], ["H", 0.1667, 0.1667, 0.2626], ["H", 0.3333, 0.5, 0.2626], ["H", 0.5, 0.8333, 0.2626], ["H", 0.5, 0.3333, 0.2626], ["H", 0.6667, 0.6667, 0.2626], ["H", 0.8333, 0.0, 0.2626], ["H", 0.6667, 0.1667, 0.2626], ["H", 0.8333, 0.5, 0.2626], ["H", 0.0, 0.8333, 0.2626], ["H", 0.0, 0.3333, 0.2626], ["O", 0.6882, 0.7517, 0.8288], ["Lu", 0.6119, 0.9144, 0.8073], ["Lu", 0.4904, 0.338, 0.6802], ["O", 0.6528, 0.3374, 0.9634], ["O", 0.5599, 0.5499, 0.702], ["O", 0.6609, 0.8362, 0.6466], ["Lu", 0.1813, 0.6778, 0.8133], ["O", 0.1166, 0.6176, 0.7672], ["O", 0.8264, 0.2227, 0.8982], ["Y", 0.031, 0.6345, 0.9345], ["O", 0.5362, 0.0115, 0.7075], ["O", 0.1774, 0.8459, 0.6471], ["O", 0.0751, 0.2883, 0.8628], ["O", 0.0096, 0.8178, 0.9146], ["Y", 0.2292, 0.178, 0.8629], ["O", 0.1946, 0.3382, 0.9652], ["O", 0.2301, 0.3091, 0.7052], ["Y", 0.3425, 0.5346, 0.6802], ["Y", 0.4022, 0.9058, 0.8654], ["O", 0.9653, 0.5257, 0.7096], ["Lu", 0.0399, 0.1862, 0.6787], ["O", 0.8675, 0.0653, 0.8138], ["Lu", 0.92, 0.8813, 0.8052], ["O", 0.6172, 0.0296, 0.7678], ["O", 0.7272, 0.895, 0.7057], ["O", 0.1739, 0.8351, 0.9623], ["O", 0.0841, 0.9804, 0.7679], ["O", 0.2119, 0.2173, 0.912], ["Lu", 0.8324, 0.515, 0.804], ["Y", 0.9589, 0.3916, 0.7442], ["O", 0.2668, 0.2646, 0.8175], ["O", 0.2632, 0.9951, 0.8816], ["O", 0.9893, 0.0053, 0.6503], ["O", 0.4399, 0.4747, 0.8657], ["O", 0.1775, 0.8388, 0.7092], ["O", 0.7926, 0.915, 0.8985], ["O", 0.6448, 0.6194, 0.9076], ["O", 0.0178, 0.9849, 0.8511], ["O", 0.4929, 0.5002, 0.6477], ["O", 0.8892, 0.2266, 0.7054], ["Lu", 0.6461, 0.4624, 0.878], ["Lu", 0.6673, 0.195, 0.934], ["O", 0.3402, 0.1632, 0.964], ["Lu", 0.8617, 0.0711, 0.8643], ["O", 0.6289, 0.9605, 0.8562], ["Lu", 0.1798, 0.0119, 0.9327], ["Y", 0.3428, 0.9896, 0.6811], ["O", 0.3889, 0.8695, 0.8191], ["O", 0.0054, 0.9976, 0.9617], ["Y", 0.0736, 0.2925, 0.8114], ["Y", 0.5737, 0.1744, 0.7418], ["O", 0.987, 0.467, 0.9647], ["Lu", 0.0206, 0.6975, 0.6781], ["Lu", 0.9447, 0.4141, 0.8721], ["O", 0.6512, 0.3337, 0.6476], ["Y", 0.4865, 0.7824, 0.9418], ["O", 0.522, 0.731, 0.7767], ["Lu", 0.0456, 0.7816, 0.7468], ["Lu", 0.6217, 0.7528, 0.8734], ["O", 0.8331, 0.6776, 0.7739], ["Y", 0.3175, 0.5576, 0.7605], ["Y", 0.8303, 0.3581, 0.6768], ["Lu", 0.7295, 0.7316, 0.6791], ["O", 0.334, 0.6749, 0.6477], ["O", 0.6467, 0.4391, 0.8303], ["O", 0.5144, 0.9961, 0.9598], ["O", 0.4313, 0.741, 0.894], ["O", 0.303, 0.6527, 0.9649], ["O", 0.5063, 0.535, 0.9652], ["O", 0.8417, 0.6698, 0.6479], ["Y", 0.476, 0.4867, 0.814], ["O", 0.9984, 0.517, 0.6475], ["O", 0.9687, 0.4357, 0.8239], ["Y", 0.0433, 0.7991, 0.8676], ["O", 0.5515, 0.2784, 0.9055], ["O", 0.6609, 0.3491, 0.7077], ["O", 0.7602, 0.3782, 0.7648], ["O", 0.4423, 0.4232, 0.7649], ["Y", 0.2679, 0.5311, 0.8711], ["Y", 0.4351, 0.3568, 0.9363], ["O", 0.8342, 0.1722, 0.9619], ["O", 0.8771, 0.5573, 0.8859], ["O", 0.0056, 0.7344, 0.8202], ["O", 0.2777, 0.536, 0.8186], ["O", 0.1856, 0.6933, 0.8625], ["O", 0.8753, 0.7224, 0.7115], ["O", 0.3405, 0.1648, 0.6499], ["O", 0.8438, 0.1811, 0.6473], ["O", 0.3799, 0.1605, 0.7192], ["Lu", 0.5649, 0.8593, 0.736], ["O", 0.1668, 0.3506, 0.6482], ["Y", 0.2437, 0.2122, 0.7492], ["Y", 0.0345, 0.2799, 0.9322], ["Y", 0.694, 0.5353, 0.7378], ["O", 0.8558, 0.656, 0.9638], ["O", 0.1181, 0.332, 0.7635], ["O", 0.3742, 0.6686, 0.7197], ["Lu", 0.6769, 0.0085, 0.6737], ["Lu", 0.8144, 0.792, 0.9343], ["O", 0.1024, 0.4858, 0.9074], ["O", 0.6838, 0.8379, 0.9645], ["O", 0.5064, 0.0033, 0.6469]]}, "structure_after_r2scan": {"lattice_angstrom": [[9.228, 5.328, 0.0], [-9.228, 5.328, 0.0], [0.0, 0.0, 44.835]], "sites_fractional": [["Si", 0.0001, 0.5035, 0.6102], ["Si", 0.1679, 0.8347, 0.6107], ["Si", 0.9986, 1.0, 0.613], ["Si", 0.1668, 0.3369, 0.611], ["Si", 0.333, 0.6693, 0.6121], ["Si", 0.3324, 0.1655, 0.6126], ["Si", 0.4985, 0.5012, 0.6111], ["Si", 0.6654, 0.8334, 0.6101], ["Si", 0.5007, 0.0009, 0.6109], ["Si", 0.6632, 0.3347, 0.6104], ["Si", 0.8348, 0.6673, 0.6109], ["Si", 0.8348, 0.1686, 0.6097], ["C", 0.1672, 0.6684, 0.5969], ["C", 0.3343, 0.0017, 0.5974], ["C", 0.1662, 0.1674, 0.5986], ["C", 0.3332, 0.5022, 0.5974], ["C", 0.4995, 0.8343, 0.597], ["C", 0.4966, 0.3333, 0.5974], ["C", 0.6669, 0.6667, 0.5974], ["C", 0.8336, 0.0007, 0.5972], ["C", 0.6672, 0.1687, 0.5972], ["C", 0.8316, 0.5002, 0.5967], ["C", 0.0005, 0.8353, 0.5977], ["C", 0.0005, 0.3357, 0.5969], ["Si", 0.167, 0.667, 0.5551], ["Si", 0.3335, 0.0004, 0.5553], ["Si", 0.1667, 0.1665, 0.5558], ["Si", 0.3333, 0.5003, 0.5553], ["Si", 0.4994, 0.8332, 0.5551], ["Si", 0.4988, 0.3331, 0.5552], ["Si", 0.6666, 0.6663, 0.5551], ["Si", 0.8337, 0.0, 0.5551], ["Si", 0.6667, 0.1669, 0.555], ["Si", 0.8329, 0.5, 0.5549], ["Si", 0.0, 0.8339, 0.5554], ["Si", 0.0002, 0.3338, 0.5549], ["C", 0.1667, 0.5, 0.5411], ["C", 0.3333, 0.8333, 0.5411], ["C", 0.1667, 1.0, 0.5411], ["C", 0.3333, 0.3333, 0.5411], ["C", 0.5, 0.6667, 0.5411], ["C", 0.5, 0.1667, 0.5411], ["C", 0.6667, 0.5, 0.5411], ["C", 0.8333, 0.8333, 0.5411], ["C", 0.6667, 1.0, 0.5411], ["C", 0.8333, 0.3333, 0.5411], ["C", 0.0, 0.6667, 0.5411], ["C", 0.0, 0.1667, 0.5411], ["Si", 0.1667, 0.5, 0.4989], ["Si", 0.3333, 0.8333, 0.4989], ["Si", 0.1667, 1.0, 0.4989], ["Si", 0.3333, 0.3333, 0.4989], ["Si", 0.5, 0.6667, 0.4989], ["Si", 0.5, 0.1667, 0.4989], ["Si", 0.6667, 0.5, 0.4989], ["Si", 0.8333, 0.8333, 0.4989], ["Si", 0.6667, 1.0, 0.4989], ["Si", 0.8333, 0.3333, 0.4989], ["Si", 0.0, 0.6667, 0.4989], ["Si", 0.0, 0.1667, 0.4989], ["C", 0.1667, 0.6667, 0.4848], ["C", 0.3333, 0.0, 0.4848], ["C", 0.1667, 0.1667, 0.4848], ["C", 0.3333, 0.5, 0.4848], ["C", 0.5, 0.8333, 0.4848], ["C", 0.5, 0.3333, 0.4848], ["C", 0.6667, 0.6667, 0.4848], ["C", 0.8333, 0.0, 0.4848], ["C", 0.6667, 0.1667, 0.4848], ["C", 0.8333, 0.5, 0.4848], ["C", 0.0, 0.8333, 0.4848], ["C", 0.0, 0.3333, 0.4848], ["Si", 0.1667, 0.6667, 0.4427], ["Si", 0.3333, 0.0, 0.4427], ["Si", 0.1667, 0.1667, 0.4427], ["Si", 0.3333, 0.5, 0.4427], ["Si", 0.5, 0.8333, 0.4427], ["Si", 0.5, 0.3333, 0.4427], ["Si", 0.6667, 0.6667, 0.4427], ["Si", 0.8333, 0.0, 0.4427], ["Si", 0.6667, 0.1667, 0.4427], ["Si", 0.8333, 0.5, 0.4427], ["Si", 0.0, 0.8333, 0.4427], ["Si", 0.0, 0.3333, 0.4427], ["C", 1.0, 0.5, 0.4288], ["C", 0.1667, 0.8333, 0.4288], ["C", 0.0, 0.0, 0.4288], ["C", 0.1667, 0.3333, 0.4288], ["C", 0.3333, 0.6667, 0.4288], ["C", 0.3333, 0.1667, 0.4288], ["C", 0.5, 0.5, 0.4288], ["C", 0.6667, 0.8333, 0.4288], ["C", 0.5, 1.0, 0.4288], ["C", 0.6667, 0.3333, 0.4288], ["C", 0.8333, 0.6667, 0.4288], ["C", 0.8333, 0.1667, 0.4288], ["Si", 1.0, 0.5, 0.3866], ["Si", 0.1667, 0.8333, 0.3866], ["Si", 0.0, 0.0, 0.3866], ["Si", 0.1667, 0.3333, 0.3866], ["Si", 0.3333, 0.6667, 0.3866], ["Si", 0.3333, 0.1667, 0.3866], ["Si", 0.5, 0.5, 0.3866], ["Si", 0.6667, 0.8333, 0.3866], ["Si", 0.5, 1.0, 0.3866], ["Si", 0.6667, 0.3333, 0.3866], ["Si", 0.8333, 0.6667, 0.3866], ["Si", 0.8333, 0.1667, 0.3866], ["C", 0.1667, 0.6667, 0.3725], ["C", 0.3333, 0.0, 0.3725], ["C", 0.1667, 0.1667, 0.3725], ["C", 0.3333, 0.5, 0.3725], ["C", 0.5, 0.8333, 0.3725], ["C", 0.5, 0.3333, 0.3725], ["C", 0.6667, 0.6667, 0.3725], ["C", 0.8333, 0.0, 0.3725], ["C", 0.6667, 0.1667, 0.3725], ["C", 0.8333, 0.5, 0.3725], ["C", 0.0, 0.8333, 0.3725], ["C", 0.0, 0.3333, 0.3725], ["H", 0.1667, 0.6667, 0.3487], ["H", 0.3333, 0.0, 0.3487], ["H", 0.1667, 0.1667, 0.3487], ["H", 0.3333, 0.5, 0.3487], ["H", 0.5, 0.8333, 0.3487], ["H", 0.5, 0.3333, 0.3487], ["H", 0.6667, 0.6667, 0.3487], ["H", 0.8333, 0.0, 0.3487], ["H", 0.6667, 0.1667, 0.3487], ["H", 0.8333, 0.5, 0.3487], ["H", 0.0, 0.8333, 0.3487], ["H", 0.0, 0.3333, 0.3487], ["Si", 0.9929, 0.4904, 0.0012], ["Si", 0.1698, 0.8348, 0.0008], ["Si", 0.0019, 0.9983, 0.9981], ["Si", 0.1702, 0.3336, 0.0007], ["Si", 0.3238, 0.6629, 0.0006], ["Si", 0.3334, 0.163, 0.0013], ["Si", 0.499, 0.5044, 0.0021], ["Si", 0.6713, 0.8324, 0.9999], ["Si", 0.503, 0.9988, 0.9972], ["Si", 0.6641, 0.3332, 0.9999], ["Si", 0.8365, 0.661, 0.0008], ["Si", 0.8367, 0.1673, 0.999], ["C", 0.1606, 0.6636, 0.0144], ["C", 0.3381, 0.9991, 0.014], ["C", 0.1664, 0.1636, 0.0137], ["C", 0.332, 0.5017, 0.0151], ["C", 0.4997, 0.8304, 0.0121], ["C", 0.4982, 0.3342, 0.014], ["C", 0.6703, 0.6669, 0.0144], ["C", 0.8359, 0.0001, 0.0127], ["C", 0.6677, 0.166, 0.0126], ["C", 0.8302, 0.4944, 0.0152], ["C", 0.0017, 0.8337, 0.0136], ["C", 0.0014, 0.3296, 0.0146], ["Si", 0.1653, 0.666, 0.0564], ["Si", 0.3347, 0.9998, 0.0561], ["Si", 0.1659, 0.1655, 0.056], ["Si", 0.3328, 0.5004, 0.0567], ["Si", 0.4999, 0.8329, 0.0554], ["Si", 0.4998, 0.3335, 0.0563], ["Si", 0.6675, 0.6669, 0.0563], ["Si", 0.8342, 0.0002, 0.0556], ["Si", 0.6668, 0.1664, 0.0554], ["Si", 0.8324, 0.4986, 0.0566], ["Si", 0.0004, 0.8339, 0.0559], ["Si", 0.9999, 0.3323, 0.0563], ["C", 0.1667, 0.5, 0.0701], ["C", 0.3333, 0.8333, 0.0701], ["C", 0.1667, 1.0, 0.0701], ["C", 0.3333, 0.3333, 0.0701], ["C", 0.5, 0.6667, 0.0701], ["C", 0.5, 0.1667, 0.0701], ["C", 0.6667, 0.5, 0.0701], ["C", 0.8333, 0.8333, 0.0701], ["C", 0.6667, 1.0, 0.0701], ["C", 0.8333, 0.3333, 0.0701], ["C", 0.0, 0.6667, 0.0701], ["C", 0.0, 0.1667, 0.0701], ["Si", 0.1667, 0.5, 0.1123], ["Si", 0.3333, 0.8333, 0.1123], ["Si", 0.1667, 1.0, 0.1123], ["Si", 0.3333, 0.3333, 0.1123], ["Si", 0.5, 0.6667, 0.1123], ["Si", 0.5, 0.1667, 0.1123], ["Si", 0.6667, 0.5, 0.1123], ["Si", 0.8333, 0.8333, 0.1123], ["Si", 0.6667, 1.0, 0.1123], ["Si", 0.8333, 0.3333, 0.1123], ["Si", 0.0, 0.6667, 0.1123], ["Si", 0.0, 0.1667, 0.1123], ["C", 0.1667, 0.6667, 0.1264], ["C", 0.3333, 0.0, 0.1264], ["C", 0.1667, 0.1667, 0.1264], ["C", 0.3333, 0.5, 0.1264], ["C", 0.5, 0.8333, 0.1264], ["C", 0.5, 0.3333, 0.1264], ["C", 0.6667, 0.6667, 0.1264], ["C", 0.8333, 0.0, 0.1264], ["C", 0.6667, 0.1667, 0.1264], ["C", 0.8333, 0.5, 0.1264], ["C", 0.0, 0.8333, 0.1264], ["C", 0.0, 0.3333, 0.1264], ["Si", 0.1667, 0.6667, 0.1685], ["Si", 0.3333, 0.0, 0.1685], ["Si", 0.1667, 0.1667, 0.1685], ["Si", 0.3333, 0.5, 0.1685], ["Si", 0.5, 0.8333, 0.1685], ["Si", 0.5, 0.3333, 0.1685], ["Si", 0.6667, 0.6667, 0.1685], ["Si", 0.8333, 0.0, 0.1685], ["Si", 0.6667, 0.1667, 0.1685], ["Si", 0.8333, 0.5, 0.1685], ["Si", 0.0, 0.8333, 0.1685], ["Si", 0.0, 0.3333, 0.1685], ["C", 1.0, 0.5, 0.1824], ["C", 0.1667, 0.8333, 0.1824], ["C", 0.0, 0.0, 0.1824], ["C", 0.1667, 0.3333, 0.1824], ["C", 0.3333, 0.6667, 0.1824], ["C", 0.3333, 0.1667, 0.1824], ["C", 0.5, 0.5, 0.1824], ["C", 0.6667, 0.8333, 0.1824], ["C", 0.5, 1.0, 0.1824], ["C", 0.6667, 0.3333, 0.1824], ["C", 0.8333, 0.6667, 0.1824], ["C", 0.8333, 0.1667, 0.1824], ["Si", 1.0, 0.5, 0.2246], ["Si", 0.1667, 0.8333, 0.2246], ["Si", 0.0, 0.0, 0.2246], ["Si", 0.1667, 0.3333, 0.2246], ["Si", 0.3333, 0.6667, 0.2246], ["Si", 0.3333, 0.1667, 0.2246], ["Si", 0.5, 0.5, 0.2246], ["Si", 0.6667, 0.8333, 0.2246], ["Si", 0.5, 1.0, 0.2246], ["Si", 0.6667, 0.3333, 0.2246], ["Si", 0.8333, 0.6667, 0.2246], ["Si", 0.8333, 0.1667, 0.2246], ["C", 0.1667, 0.6667, 0.2387], ["C", 0.3333, 0.0, 0.2387], ["C", 0.1667, 0.1667, 0.2387], ["C", 0.3333, 0.5, 0.2387], ["C", 0.5, 0.8333, 0.2387], ["C", 0.5, 0.3333, 0.2387], ["C", 0.6667, 0.6667, 0.2387], ["C", 0.8333, 0.0, 0.2387], ["C", 0.6667, 0.1667, 0.2387], ["C", 0.8333, 0.5, 0.2387], ["C", 0.0, 0.8333, 0.2387], ["C", 0.0, 0.3333, 0.2387], ["H", 0.1667, 0.6667, 0.2626], ["H", 0.3333, 0.0, 0.2626], ["H", 0.1667, 0.1667, 0.2626], ["H", 0.3333, 0.5, 0.2626], ["H", 0.5, 0.8333, 0.2626], ["H", 0.5, 0.3333, 0.2626], ["H", 0.6667, 0.6667, 0.2626], ["H", 0.8333, 0.0, 0.2626], ["H", 0.6667, 0.1667, 0.2626], ["H", 0.8333, 0.5, 0.2626], ["H", 0.0, 0.8333, 0.2626], ["H", 0.0, 0.3333, 0.2626], ["O", 0.683, 0.7369, 0.8272], ["Lu", 0.6032, 0.895, 0.807], ["Lu", 0.4936, 0.3305, 0.6789], ["O", 0.6463, 0.3281, 0.9631], ["O", 0.5361, 0.5272, 0.7033], ["O", 0.6656, 0.8328, 0.6466], ["Lu", 0.1737, 0.6621, 0.8135], ["O", 0.0932, 0.5983, 0.7682], ["O", 0.8279, 0.2023, 0.8977], ["Y", 0.0967, 0.6412, 0.9378], ["O", 0.5187, 0.9891, 0.7076], ["O", 0.1723, 0.8367, 0.6471], ["O", 0.0752, 0.2689, 0.863], ["O", 0.0218, 0.7908, 0.9162], ["Y", 0.2269, 0.1579, 0.8619], ["O", 0.1828, 0.3375, 0.9648], ["O", 0.2073, 0.2946, 0.7064], ["Y", 0.3276, 0.52, 0.6801], ["Y", 0.3979, 0.8856, 0.8671], ["O", 0.9888, 0.5078, 0.7064], ["Lu", 0.0281, 0.1766, 0.677], ["O", 0.86, 0.0477, 0.8136], ["Lu", 0.9134, 0.8637, 0.8048], ["O", 0.603, 0.0085, 0.7678], ["O", 0.7057, 0.8645, 0.706], ["O", 0.1836, 0.8426, 0.9642], ["O", 0.0695, 0.9609, 0.767], ["O", 0.2274, 0.2102, 0.9112], ["Lu", 0.8278, 0.4966, 0.8044], ["Y", 0.9482, 0.3726, 0.7428], ["O", 0.2674, 0.2561, 0.8181], ["O", 0.2612, 0.978, 0.8819], ["O", 0.9939, 0.004, 0.6496], ["O", 0.4535, 0.4868, 0.8629], ["O", 0.1593, 0.8369, 0.7091], ["O", 0.8123, 0.8892, 0.8942], ["O", 0.626, 0.6006, 0.9107], ["O", 0.0213, 0.9709, 0.849], ["O", 0.4982, 0.5027, 0.6483], ["O", 0.8579, 0.196, 0.7051], ["Lu", 0.6368, 0.448, 0.8759], ["Lu", 0.6757, 0.1822, 0.9355], ["O", 0.3347, 0.1558, 0.9645], ["Lu", 0.859, 0.0551, 0.8634], ["O", 0.6247, 0.9402, 0.8568], ["Lu", 0.1862, 0.0016, 0.9326], ["Y", 0.3331, 0.98, 0.6807], ["O", 0.3833, 0.8496, 0.8205], ["O", 0.0057, 0.9941, 0.96], ["Y", 0.0689, 0.2745, 0.8114], ["Y", 0.5703, 0.1591, 0.7405], ["O", 0.9783, 0.4707, 0.9652], ["Lu", 0.0139, 0.6836, 0.6774], ["Lu", 0.9415, 0.4023, 0.8735], ["O", 0.6539, 0.335, 0.6471], ["Y", 0.4842, 0.6888, 0.9396], ["O", 0.5103, 0.7075, 0.7768], ["Lu", 0.0256, 0.7581, 0.7464], ["Lu", 0.6196, 0.7362, 0.872], ["O", 0.8152, 0.6575, 0.7749], ["Y", 0.304, 0.533, 0.7599], ["Y", 0.8277, 0.3471, 0.6755], ["Lu", 0.7072, 0.7028, 0.6784], ["O", 0.3341, 0.6697, 0.6482], ["O", 0.6341, 0.4182, 0.8285], ["O", 0.5172, 0.0024, 0.9602], ["O", 0.426, 0.7176, 0.8936], ["O", 0.3014, 0.6578, 0.9636], ["O", 0.4926, 0.5175, 0.9655], ["O", 0.8404, 0.6671, 0.6476], ["Y", 0.4775, 0.4829, 0.8121], ["O", 0.9942, 0.5089, 0.6466], ["O", 0.9632, 0.4156, 0.8252], ["Y", 0.035, 0.7813, 0.868], ["O", 0.563, 0.2666, 0.9035], ["O", 0.6635, 0.3421, 0.7076], ["O", 0.7528, 0.3631, 0.7646], ["O", 0.4295, 0.4046, 0.764], ["Y", 0.2637, 0.5107, 0.8692], ["Y", 0.4622, 0.3418, 0.9374], ["O", 0.8437, 0.1724, 0.9619], ["O", 0.8619, 0.544, 0.8782], ["O", 0.0014, 0.7196, 0.8199], ["O", 0.2677, 0.5185, 0.8172], ["O", 0.1766, 0.6723, 0.8633], ["O", 0.8525, 0.6805, 0.7114], ["O", 0.3386, 0.161, 0.6497], ["O", 0.8404, 0.1719, 0.6471], ["O", 0.3802, 0.1565, 0.7181], ["Lu", 0.5464, 0.8365, 0.7358], ["O", 0.1634, 0.3435, 0.648], ["Y", 0.2311, 0.1922, 0.7473], ["Y", 0.038, 0.2496, 0.9301], ["Y", 0.6677, 0.5134, 0.7397], ["O", 0.8465, 0.6502, 0.9652], ["O", 0.1042, 0.3129, 0.7637], ["O", 0.3537, 0.6499, 0.7202], ["Lu", 0.672, 0.9972, 0.6749], ["Lu", 0.8279, 0.7822, 0.9342], ["O", 0.1071, 0.4661, 0.9077], ["O", 0.6812, 0.8264, 0.9628], ["O", 0.5074, 0.0038, 0.6475]]}, "definitions": "The barrier for holes is the channel's valence edge less the insulator's, and that for electrons is the insulator's conduction edge less the channel's. By our own rule, the glass's valence edge passes over one filled level for every 20 anions, which in oxides usually puts it 0.2 to 0.7 eV under the highest, and with nitrogen can put it further. Its conduction edge passes over up to as many empty levels that are spread over fewer than ten atoms.", "run_times": ["r²SCAN and HSE06 on the channel's crystal (8 atoms): 8 s on 16 vCPUs (Intel Xeon).", "melt, quench and vibrations of the glass with PET-MAD, 6 runs (100 atoms): 643 to 2,662 s each on 4 vCPUs (AMD EPYC, Intel Xeon).", "r²SCAN relaxation of the glass in the DFT code, 6 runs (100 atoms): 148 to 822 s each on 16 vCPUs (AMD EPYC, Intel Xeon).", "levels of the glass in the DFT code, once with HSE06 and twice with dielectric-dependent PBE0, 6 runs (100 atoms): 433 to 948 s each on 16 vCPUs (AMD EPYC, Intel Xeon).", "melt and quench of the insulator on the channel with PET-MAD, 10 runs (270 atoms): 954 to 1,884 s each on 16 vCPUs (AMD EPYC).", "r²SCAN relaxation of the stack in the DFT code, 10 runs (366 atoms): 256 to 1,182 s each on 16 vCPUs (AMD EPYC, Intel Xeon)."]}